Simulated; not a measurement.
{"material": "amorphous Al₀.₆Hf₀.₄O₁.₂₄N₀.₃₁ on SiGe₃", "family": "amorphous insulators on silicon, germanium and other cubic channels", "design": {"channel": "SiGe3", "host": "Al", "guest": "Hf", "share": 0.4, "nitrogen": 0.2}, "what": "one periodic stack of amorphous Al₀.₆Hf₀.₄O₁.₂₄N₀.₃₁ and SiGe₃(001), with two interfaces", "formula": "Al33Hf22Ge64N21O78Si24", "method": "A stack is periodic, with two abrupt interfaces on SiGe₃(001), and has no native oxide, interlayer, hydrogen or fixed charge. The insulator has just enough extra anions to take the electrons of the faces' cut bonds. The channel is an unstrained, ordered cell of eight atoms, and not a random alloy. The insulator was melted and quenched between the faces by the learned potential PET-MAD, with every mass set to 25 u, under restraints that keep the channel whole, its back bonds free of anions, the anions apart and the film unpolarised. Then r²SCAN relaxed it for up to about eight steps at one k-point, with the channel's inner planes held, and lined up the two sides by the potentials at their atoms. The insulator's edges are medians over 6 cells of the glass alone, which PET-MAD quenched and r²SCAN relaxed. They are from PBE0 with 1/ε∞ of exact exchange, in one snapshot of PET-MAD's zero-point and 300 K vibrations. The channel's edges are HSE06's at r²SCAN's lattice, with the valence edge raised as spin–orbit coupling raises r²SCAN's. The code is our DFT code, but for the channel's lattice and spin–orbit shift and the glass's ε∞, which are VASP's.", "check_against_measurements": {"summary": "This method failed its check, against internal photoemission from one group on 12 channels and photoemission from seven groups on silicon. Between channels, a change in the insulator's conduction edge over the channel's valence edge was 0.68 eV off (root mean square), where 0.5 was allowed and predicting no change gives 0.70. A change of insulator was 0.69 eV off for electrons, against 0.64, and 0.87 for holes, against 0.92. Without silica, both were about twice as far off as predicting no change. Against internal photoemission, the conduction edges of insulators other than silica lay 0.5 eV too low on silicon, on average, and 0.5 eV too high on germanium. Barriers for holes were 0.7 eV too high on average, and Al₂O₃'s and HfO₂'s on silicon 0.9 to 2.3 eV too high. Nine of the alloy channels weren't compared, SiGe among them. The channel's gap, which the barrier for electrons subtracts, is unchecked, as are the density, the permittivity and the bonds.", "properties": {}}, "caveats": ["The potential feels no long-range field, and it sets where the ions near the interface end up, and so the interface's dipole. Melting eight pairs again in r²SCAN moved their mean barriers by up to 0.7 eV, and the standard errors leave that out.", "A stack has a gap if r²SCAN gives it over 0.3 eV at its one k-point. The others are averaged in, and the mean is unsound if they are the majority.", "By our own rule, a cell is partly crystallised if its cations' strongest Bragg peak is over half a perfect crystal's. Glassy ones have 0.15 to 0.4 of it, and some lie between.", "The hybrid's gaps of these glasses can miss those of real films by about 2 eV either way. Silica's is 9.9 eV against a measured 8.9 (Afanas'ev and Stesmans, 2000)."], "this_stack": {"electron_barrier_ev": 2.474, "hole_barrier_ev": 2.21, "r2scan_gap_at_one_k_point_ev": 0.204}, "mean_of_all_stacks": {"electron_barrier_ev": 2.036, "hole_barrier_ev": 2.65, "percent_with_a_gap": 90.0}, "partly_crystallised": false, "strongest_bragg_peak_of_the_cations": 0.274, "mean_atom_of_the_channel_faces": {"bonds_to_insulator_anions": 1.875, "bonds_to_insulator_cations": 0.062, "bonds_along_the_face": 0.0, "share_with_under_four_bonds": 0.125}, "largest_force_left_ev_angstrom": 0.557, "quench_ps": 13.8, "structure_from_learned_potential": {"lattice_angstrom": [[11.229, 0.0, 0.0], [0.0, 11.229, 0.0], [0.0, 0.0, 31.118]], "sites_fractional": [["Ge", 0.9905, 0.9886, 0.4394], ["Ge", 0.2549, 0.2961, 0.4554], ["Ge", 0.9721, 0.4913, 0.4497], ["Ge", 0.263, 0.7665, 0.4393], ["Ge", 0.4744, 0.9742, 0.4677], ["Ge", 0.7621, 0.2784, 0.4547], ["Ge", 0.4941, 0.4874, 0.4507], ["Ge", 0.7473, 0.7823, 0.4361], ["Ge", 0.366, 0.1228, 0.4156], ["Ge", 0.3809, 0.6201, 0.4028], ["Ge", 0.8688, 0.1381, 0.4053], ["Ge", 0.8702, 0.6297, 0.4029], ["Si", 0.1199, 0.3887, 0.4045], ["Si", 0.1365, 0.8883, 0.3968], ["Si", 0.6228, 0.3713, 0.4042], ["Si", 0.5993, 0.8987, 0.4022], ["Si", 0.2582, 0.0147, 0.3597], ["Si", 0.2484, 0.5016, 0.3603], ["Si", 0.7451, 0.0044, 0.3615], ["Si", 0.746, 0.497, 0.3612], ["Ge", 0.0036, 0.2554, 0.361], ["Ge", 0.0045, 0.7533, 0.3601], ["Ge", 0.4943, 0.2434, 0.364], ["Ge", 0.502, 0.752, 0.3595], ["Ge", 0.1264, 0.1236, 0.3157], ["Ge", 0.3736, 0.3764, 0.3157], ["Ge", 0.1264, 0.6236, 0.3157], ["Ge", 0.3736, 0.8764, 0.3157], ["Ge", 0.6264, 0.1236, 0.3157], ["Ge", 0.8736, 0.3764, 0.3157], ["Ge", 0.6264, 0.6236, 0.3157], ["Ge", 0.8736, 0.8764, 0.3157], ["Ge", 0.0014, 0.9986, 0.2696], ["Ge", 0.2486, 0.2514, 0.2696], ["Ge", 0.0014, 0.4986, 0.2696], ["Ge", 0.2486, 0.7514, 0.2696], ["Ge", 0.5014, 0.9986, 0.2696], ["Ge", 0.7486, 0.2514, 0.2696], ["Ge", 0.5014, 0.4986, 0.2696], ["Ge", 0.7486, 0.7514, 0.2696], ["Ge", 0.3736, 0.1236, 0.2245], ["Ge", 0.3736, 0.6236, 0.2245], ["Ge", 0.8736, 0.1236, 0.2245], ["Ge", 0.8736, 0.6236, 0.2245], ["Si", 0.1264, 0.3764, 0.2245], ["Si", 0.1264, 0.8764, 0.2245], ["Si", 0.6264, 0.3764, 0.2245], ["Si", 0.6264, 0.8764, 0.2245], ["Si", 0.2486, 0.9986, 0.1804], ["Si", 0.2486, 0.4986, 0.1804], ["Si", 0.7486, 0.9986, 0.1804], ["Si", 0.7486, 0.4986, 0.1804], ["Ge", 0.0014, 0.2514, 0.1804], ["Ge", 0.0014, 0.7514, 0.1804], ["Ge", 0.5014, 0.2514, 0.1804], ["Ge", 0.5014, 0.7514, 0.1804], ["Ge", 0.1264, 0.1236, 0.1353], ["Ge", 0.3736, 0.3764, 0.1353], ["Ge", 0.1264, 0.6236, 0.1353], ["Ge", 0.3736, 0.8764, 0.1353], ["Ge", 0.6264, 0.1236, 0.1353], ["Ge", 0.8736, 0.3764, 0.1353], ["Ge", 0.6264, 0.6236, 0.1353], ["Ge", 0.8736, 0.8764, 0.1353], ["Ge", 0.0087, 0.9966, 0.0862], ["Ge", 0.2562, 0.2454, 0.0853], ["Ge", 0.0004, 0.498, 0.0899], ["Ge", 0.2474, 0.7554, 0.0893], ["Ge", 0.5042, 0.9933, 0.0872], ["Ge", 0.7559, 0.2488, 0.087], ["Ge", 0.5096, 0.4922, 0.0867], ["Ge", 0.748, 0.7496, 0.0853], ["Ge", 0.3833, 0.1091, 0.0373], ["Ge", 0.3786, 0.6278, 0.0483], ["Ge", 0.8883, 0.1251, 0.0405], ["Ge", 0.8779, 0.6178, 0.0414], ["Si", 0.1284, 0.381, 0.0451], ["Si", 0.137, 0.8785, 0.0389], ["Si", 0.6367, 0.3673, 0.0384], ["Si", 0.6243, 0.8731, 0.0381], ["Si", 0.2881, 0.9614, 0.989], ["Si", 0.2298, 0.5336, 0.008], ["Si", 0.7452, 0.0152, 0.9997], ["Si", 0.7916, 0.462, 0.9967], ["Ge", 0.0221, 0.2601, 0.9917], ["Ge", 0.0187, 0.7351, 0.9963], ["Ge", 0.5319, 0.2185, 0.9906], ["Ge", 0.4754, 0.7476, 0.993], ["Al", 0.8487, 0.701, 0.5736], ["N", 0.5797, 0.5415, 0.4957], ["Hf", 0.1465, 0.1989, 0.6906], ["O", 0.8291, 0.0473, 0.5358], ["O", 0.1782, 0.8413, 0.8927], ["Al", 0.135, 0.9337, 0.8503], ["O", 0.0745, 0.062, 0.8787], ["N", 0.8637, 0.8931, 0.4481], ["Al", 0.7745, 0.5919, 0.8054], ["Al", 0.818, 0.9023, 0.7137], ["O", 0.3499, 0.7511, 0.6158], ["Al", 0.9886, 0.1689, 0.851], ["O", 0.0499, 0.5178, 0.5007], ["Al", 0.1055, 0.6771, 0.9111], ["Hf", 0.7134, 0.426, 0.7349], ["O", 0.4271, 0.8914, 0.8722], ["O", 0.614, 0.1528, 0.6144], ["O", 0.086, 0.1229, 0.5663], ["Al", 0.3822, 0.5359, 0.9239], ["O", 0.5974, 0.9068, 0.6219], ["O", 0.9423, 0.9633, 0.6174], ["O", 0.3892, 0.3381, 0.8105], ["O", 0.0222, 0.0785, 0.708], ["O", 0.1342, 0.7042, 0.4609], ["O", 0.7496, 0.583, 0.6909], ["Al", 0.0796, 0.389, 0.5342], ["Hf", 0.3851, 0.3748, 0.7053], ["O", 0.8514, 0.5065, 0.7652], ["O", 0.7008, 0.7734, 0.4929], ["Hf", 0.8416, 0.9297, 0.8187], ["O", 0.5296, 0.5015, 0.7138], ["O", 0.7589, 0.9932, 0.6702], ["O", 0.7938, 0.2701, 0.7643], ["O", 0.0545, 0.5058, 0.9168], ["Hf", 0.7516, 0.0048, 0.6059], ["O", 0.5762, 0.6943, 0.8548], ["O", 0.1486, 0.6365, 0.9833], ["N", 0.2947, 0.2203, 0.737], ["Al", 0.3212, 0.8903, 0.7589], ["O", 0.5223, 0.2625, 0.7386], ["Al", 0.8382, 0.2026, 0.5473], ["O", 0.4574, 0.7834, 0.7682], ["O", 0.2205, 0.8086, 0.7219], ["N", 0.0442, 0.3077, 0.7301], ["O", 0.6622, 0.8993, 0.8169], ["O", 0.0761, 0.6568, 0.7688], ["O", 0.0482, 0.5887, 0.6899], ["Al", 0.9873, 0.8353, 0.6438], ["Hf", 0.2353, 0.5377, 0.841], ["Al", 0.9849, 0.3779, 0.6113], ["N", 0.8364, 0.4221, 0.4683], ["Hf", 0.2136, 0.631, 0.6067], ["O", 0.0727, 0.1606, 0.8022], ["Al", 0.5058, 0.6653, 0.805], ["O", 0.359, 0.2577, 0.5806], ["Hf", 0.3402, 0.835, 0.5497], ["O", 0.287, 0.465, 0.9655], ["Al", 0.082, 0.7345, 0.7189], ["Al", 0.4277, 0.1118, 0.7342], ["Hf", 0.5817, 0.6801, 0.7084], ["N", 0.6614, 0.8493, 0.7241], ["Al", 0.1706, 0.4023, 0.9281], ["O", 0.8502, 0.9948, 0.7574], ["O", 0.3734, 0.8333, 0.4758], ["O", 0.4948, 0.636, 0.9497], ["O", 0.2362, 0.0372, 0.9498], ["Al", 0.5303, 0.2927, 0.7947], ["N", 0.7165, 0.2566, 0.5106], ["N", 0.4577, 0.0198, 0.7828], ["O", 0.7642, 0.8408, 0.5723], ["N", 0.2816, 0.4173, 0.8863], ["N", 0.3705, 0.8491, 0.9651], ["Al", 0.6062, 0.2134, 0.671], ["O", 0.2517, 0.9337, 0.8107], ["O", 0.2585, 0.32, 0.6596], ["Hf", 0.8456, 0.8815, 0.5157], ["Al", 0.3258, 0.8151, 0.9083], ["O", 0.3316, 0.9924, 0.7126], ["O", 0.7539, 0.5084, 0.9483], ["O", 0.3537, 0.9589, 0.6016], ["O", 0.2564, 0.4847, 0.7237], ["O", 0.8476, 0.1657, 0.6024], ["O", 0.5051, 0.4741, 0.8942], ["N", 0.7333, 0.5878, 0.5653], ["Hf", 0.09, 0.4765, 0.7418], ["O", 0.8759, 0.4776, 0.6328], ["O", 0.1389, 0.7912, 0.6411], ["O", 0.6229, 0.0307, 0.8995], ["O", 0.9493, 0.3197, 0.8558], ["N", 0.5893, 0.2378, 0.8472], ["O", 0.936, 0.3343, 0.5543], ["O", 0.3719, 0.5958, 0.8123], ["Hf", 0.6201, 0.8715, 0.8801], ["Hf", 0.2842, 0.8956, 0.6597], ["Al", 0.0872, 0.6754, 0.5135], ["O", 0.3769, 0.3908, 0.4695], ["Hf", 0.9423, 0.1644, 0.7554], ["O", 0.2845, 0.6538, 0.9039], ["N", 0.2153, 0.7034, 0.5478], ["O", 0.6664, 0.1232, 0.9778], ["Al", 0.6379, 0.1828, 0.9061], ["O", 0.0188, 0.876, 0.8196], ["O", 0.4704, 0.816, 0.6773], ["Hf", 0.6934, 0.4953, 0.6286], ["O", 0.1547, 0.42, 0.802], ["O", 0.6384, 0.6309, 0.7744], ["Hf", 0.6439, 0.5839, 0.9017], ["N", 0.9779, 0.7453, 0.94], ["O", 0.0903, 0.6487, 0.8537], ["O", 0.6378, 0.408, 0.7939], ["N", 0.1264, 0.445, 0.5875], ["N", 0.9518, 0.7455, 0.5307], ["Al", 0.6187, 0.6759, 0.5296], ["O", 0.8244, 0.9366, 0.9681], ["O", 0.5099, 0.759, 0.5573], ["O", 0.1851, 0.0565, 0.6411], ["N", 0.9363, 0.7948, 0.6987], ["O", 0.1692, 0.2926, 0.5029], ["O", 0.3432, 0.515, 0.6135], ["Al", 0.8998, 0.6247, 0.6733], ["O", 0.5442, 0.0806, 0.694], ["Al", 0.1898, 0.1334, 0.9102], ["O", 0.9176, 0.7034, 0.6231], ["O", 0.8166, 0.8963, 0.8802], ["O", 0.7067, 0.3388, 0.6764], ["O", 0.8991, 0.3716, 0.9764], ["Al", 0.5117, 0.7707, 0.6185], ["O", 0.855, 0.1153, 0.8289], ["Hf", 0.2311, 0.2557, 0.797], ["O", 0.4861, 0.3084, 0.6537], ["Al", 0.514, 0.27, 0.5991], ["Al", 0.0082, 0.7188, 0.8135], ["Al", 0.5705, 0.9032, 0.7712], ["O", 0.7694, 0.2738, 0.9015], ["O", 0.0337, 0.2502, 0.6394], ["O", 0.6159, 0.3855, 0.5826], ["Al", 0.2706, 0.3794, 0.608], ["N", 0.1035, 0.2573, 0.9389], ["N", 0.5019, 0.2444, 0.935], ["Hf", 0.757, 0.3082, 0.8319], ["Hf", 0.2544, 0.0984, 0.5774], ["Al", 0.8422, 0.8263, 0.9298], ["O", 0.5896, 0.6446, 0.6402], ["Hf", 0.7078, 0.4411, 0.5244], ["Al", 0.5965, 0.9375, 0.6783], ["N", 0.776, 0.5034, 0.8596], ["O", 0.6983, 0.7526, 0.9237], ["Hf", 0.425, 0.2958, 0.8787], ["N", 0.3016, 0.1508, 0.8609], ["Hf", 0.889, 0.4185, 0.9062], ["Al", 0.0007, 0.1113, 0.6136], ["O", 0.2816, 0.9944, 0.5271], ["O", 0.8529, 0.728, 0.8108], ["Al", 0.3781, 0.0135, 0.8359]]}, "structure_after_r2scan": {"lattice_angstrom": [[11.229, 0.0, 0.0], [0.0, 11.229, 0.0], [0.0, 0.0, 31.118]], "sites_fractional": [["Ge", 0.9722, 0.9819, 0.4362], ["Ge", 0.2541, 0.2929, 0.4576], ["Ge", 0.9702, 0.4857, 0.4534], ["Ge", 0.2629, 0.7645, 0.4443], ["Ge", 0.4747, 0.9677, 0.4721], ["Ge", 0.7578, 0.2768, 0.4552], ["Ge", 0.4925, 0.4817, 0.4536], ["Ge", 0.7423, 0.7732, 0.4407], ["Ge", 0.3695, 0.1172, 0.4166], ["Ge", 0.3801, 0.6194, 0.4057], ["Ge", 0.8614, 0.1414, 0.4046], ["Ge", 0.8688, 0.6248, 0.4049], ["Si", 0.1198, 0.387, 0.4059], ["Si", 0.138, 0.8865, 0.4002], ["Si", 0.6201, 0.3707, 0.4049], ["Si", 0.5978, 0.8943, 0.4046], ["Si", 0.2565, 0.0129, 0.3609], ["Si", 0.2487, 0.5013, 0.3618], ["Si", 0.7417, 0.0002, 0.3623], ["Si", 0.7452, 0.4951, 0.3617], ["Ge", 0.0032, 0.2548, 0.3615], ["Ge", 0.0027, 0.7518, 0.3621], ["Ge", 0.4929, 0.2425, 0.3645], ["Ge", 0.5007, 0.7503, 0.3607], ["Ge", 0.1264, 0.1236, 0.3157], ["Ge", 0.3736, 0.3764, 0.3157], ["Ge", 0.1264, 0.6236, 0.3157], ["Ge", 0.3736, 0.8764, 0.3157], ["Ge", 0.6264, 0.1236, 0.3157], ["Ge", 0.8736, 0.3764, 0.3157], ["Ge", 0.6264, 0.6236, 0.3157], ["Ge", 0.8736, 0.8764, 0.3157], ["Ge", 0.0014, 0.9986, 0.2696], ["Ge", 0.2486, 0.2514, 0.2696], ["Ge", 0.0014, 0.4986, 0.2696], ["Ge", 0.2486, 0.7514, 0.2696], ["Ge", 0.5014, 0.9986, 0.2696], ["Ge", 0.7486, 0.2514, 0.2696], ["Ge", 0.5014, 0.4986, 0.2696], ["Ge", 0.7486, 0.7514, 0.2696], ["Ge", 0.3736, 0.1236, 0.2245], ["Ge", 0.3736, 0.6236, 0.2245], ["Ge", 0.8736, 0.1236, 0.2245], ["Ge", 0.8736, 0.6236, 0.2245], ["Si", 0.1264, 0.3764, 0.2245], ["Si", 0.1264, 0.8764, 0.2245], ["Si", 0.6264, 0.3764, 0.2245], ["Si", 0.6264, 0.8764, 0.2245], ["Si", 0.2486, 0.9986, 0.1804], ["Si", 0.2486, 0.4986, 0.1804], ["Si", 0.7486, 0.9986, 0.1804], ["Si", 0.7486, 0.4986, 0.1804], ["Ge", 0.0014, 0.2514, 0.1804], ["Ge", 0.0014, 0.7514, 0.1804], ["Ge", 0.5014, 0.2514, 0.1804], ["Ge", 0.5014, 0.7514, 0.1804], ["Ge", 0.1264, 0.1236, 0.1353], ["Ge", 0.3736, 0.3764, 0.1353], ["Ge", 0.1264, 0.6236, 0.1353], ["Ge", 0.3736, 0.8764, 0.1353], ["Ge", 0.6264, 0.1236, 0.1353], ["Ge", 0.8736, 0.3764, 0.1353], ["Ge", 0.6264, 0.6236, 0.1353], ["Ge", 0.8736, 0.8764, 0.1353], ["Ge", 0.0084, 0.9958, 0.0887], ["Ge", 0.257, 0.2422, 0.0877], ["Ge", 0.9998, 0.4973, 0.0915], ["Ge", 0.2484, 0.7519, 0.0913], ["Ge", 0.5037, 0.9927, 0.0889], ["Ge", 0.7568, 0.2472, 0.0884], ["Ge", 0.5112, 0.4906, 0.089], ["Ge", 0.7467, 0.7484, 0.0873], ["Ge", 0.3789, 0.1067, 0.0399], ["Ge", 0.3771, 0.621, 0.051], ["Ge", 0.8867, 0.1208, 0.0429], ["Ge", 0.8728, 0.6148, 0.044], ["Si", 0.1261, 0.3736, 0.049], ["Si", 0.1325, 0.873, 0.0433], ["Si", 0.6323, 0.3644, 0.0412], ["Si", 0.6198, 0.8688, 0.0408], ["Si", 0.277, 0.9572, 0.9955], ["Si", 0.2267, 0.5248, 0.0131], ["Si", 0.7402, 0.0115, 0.0045], ["Si", 0.7865, 0.4588, 0.001], ["Ge", 0.0161, 0.2586, 0.9962], ["Ge", 0.0158, 0.7302, 0.0019], ["Ge", 0.5258, 0.2179, 0.9953], ["Ge", 0.4673, 0.7458, 0.9969], ["Al", 0.8429, 0.7009, 0.5761], ["N", 0.5804, 0.5292, 0.4992], ["Hf", 0.1407, 0.1834, 0.692], ["O", 0.905, 0.0535, 0.5144], ["O", 0.1718, 0.8388, 0.8972], ["Al", 0.1281, 0.9323, 0.8549], ["O", 0.0641, 0.0552, 0.8853], ["N", 0.8676, 0.8732, 0.4507], ["Al", 0.7609, 0.5814, 0.8107], ["Al", 0.8078, 0.8867, 0.7206], ["O", 0.3461, 0.7273, 0.6226], ["Al", 0.9821, 0.1611, 0.8561], ["O", 0.0456, 0.5138, 0.5049], ["Al", 0.099, 0.6808, 0.9139], ["Hf", 0.6983, 0.3978, 0.741], ["O", 0.4229, 0.8901, 0.8787], ["O", 0.6073, 0.1347, 0.6218], ["O", 0.1012, 0.1124, 0.5798], ["Al", 0.3738, 0.5303, 0.9274], ["O", 0.5993, 0.8751, 0.6309], ["O", 0.9343, 0.9579, 0.627], ["O", 0.3827, 0.2986, 0.8121], ["O", 0.0141, 0.0687, 0.7115], ["O", 0.1356, 0.703, 0.4666], ["O", 0.7469, 0.5682, 0.696], ["Al", 0.0774, 0.3821, 0.5365], ["Hf", 0.3803, 0.3588, 0.7071], ["O", 0.8282, 0.484, 0.7731], ["O", 0.7, 0.7664, 0.4972], ["Hf", 0.834, 0.9206, 0.8248], ["O", 0.5214, 0.4872, 0.7188], ["O", 0.7466, 0.9846, 0.6796], ["O", 0.7908, 0.249, 0.7662], ["O", 0.0473, 0.5013, 0.9211], ["Hf", 0.7358, 0.9924, 0.6169], ["O", 0.5675, 0.6905, 0.8619], ["O", 0.142, 0.6287, 0.9933], ["N", 0.2919, 0.2018, 0.7359], ["Al", 0.2997, 0.856, 0.7678], ["O", 0.5263, 0.2465, 0.7362], ["Al", 0.8515, 0.1858, 0.5384], ["O", 0.4443, 0.7964, 0.7839], ["O", 0.2092, 0.7799, 0.7299], ["N", 0.0598, 0.2878, 0.7414], ["O", 0.6546, 0.8988, 0.8246], ["O", 0.0588, 0.6401, 0.7733], ["O", 0.039, 0.572, 0.6939], ["Al", 0.9822, 0.8257, 0.6496], ["Hf", 0.2245, 0.5342, 0.8464], ["Al", 0.9816, 0.3665, 0.6135], ["N", 0.841, 0.4099, 0.4735], ["Hf", 0.2093, 0.613, 0.6117], ["O", 0.0705, 0.1423, 0.8086], ["Al", 0.4956, 0.6651, 0.8125], ["O", 0.3625, 0.2407, 0.5846], ["Hf", 0.3393, 0.8179, 0.5555], ["O", 0.2802, 0.4601, 0.9695], ["Al", 0.0676, 0.7162, 0.7228], ["Al", 0.4138, 0.0895, 0.7373], ["Hf", 0.5855, 0.6567, 0.7131], ["N", 0.6503, 0.8366, 0.7336], ["Al", 0.1633, 0.3982, 0.9315], ["O", 0.8488, 0.9791, 0.7633], ["O", 0.3727, 0.8271, 0.4816], ["O", 0.4849, 0.6337, 0.9542], ["O", 0.2125, 0.0331, 0.9595], ["Al", 0.5215, 0.2288, 0.798], ["N", 0.7156, 0.241, 0.5106], ["N", 0.4743, 0.0534, 0.7925], ["O", 0.7666, 0.8529, 0.5739], ["N", 0.2774, 0.4142, 0.8904], ["N", 0.3593, 0.8467, 0.9709], ["Al", 0.5886, 0.1998, 0.6798], ["O", 0.2505, 0.9311, 0.8164], ["O", 0.2454, 0.3082, 0.6612], ["Hf", 0.8538, 0.8843, 0.518], ["Al", 0.3192, 0.8123, 0.9132], ["O", 0.3336, 0.9563, 0.7262], ["O", 0.7484, 0.5054, 0.9532], ["O", 0.3618, 0.9327, 0.6098], ["O", 0.2534, 0.4676, 0.7289], ["O", 0.8345, 0.1315, 0.5911], ["O", 0.4994, 0.4671, 0.9008], ["N", 0.733, 0.5799, 0.568], ["Hf", 0.0883, 0.4638, 0.7461], ["O", 0.8742, 0.4669, 0.6365], ["O", 0.134, 0.7779, 0.6491], ["O", 0.6217, 0.0199, 0.9125], ["O", 0.9424, 0.3116, 0.8601], ["N", 0.5851, 0.2188, 0.8554], ["O", 0.9375, 0.3185, 0.5568], ["O", 0.3618, 0.5933, 0.8182], ["Hf", 0.6153, 0.8669, 0.8878], ["Hf", 0.2866, 0.8714, 0.6683], ["Al", 0.0849, 0.6702, 0.5181], ["O", 0.3752, 0.3866, 0.4728], ["Hf", 0.9395, 0.1475, 0.7608], ["O", 0.2746, 0.6513, 0.9098], ["N", 0.2116, 0.6893, 0.5541], ["O", 0.6625, 0.1246, 0.9868], ["Al", 0.6318, 0.1743, 0.9123], ["O", 0.0136, 0.8669, 0.8247], ["O", 0.4657, 0.7884, 0.6848], ["Hf", 0.692, 0.4758, 0.6332], ["O", 0.1513, 0.4164, 0.8069], ["O", 0.6215, 0.6169, 0.7816], ["Hf", 0.6352, 0.578, 0.9073], ["N", 0.9752, 0.7416, 0.946], ["O", 0.0801, 0.6458, 0.8581], ["O", 0.6185, 0.3668, 0.7971], ["N", 0.1236, 0.4316, 0.591], ["N", 0.9517, 0.7455, 0.5352], ["Al", 0.6179, 0.6643, 0.5324], ["O", 0.8215, 0.9327, 0.9738], ["O", 0.5091, 0.7404, 0.563], ["O", 0.2133, 0.0391, 0.6546], ["N", 0.9246, 0.7792, 0.7034], ["O", 0.1653, 0.2885, 0.5042], ["O", 0.3409, 0.4976, 0.6176], ["Al", 0.8928, 0.6111, 0.675], ["O", 0.5226, 0.0573, 0.696], ["Al", 0.1801, 0.1255, 0.917], ["O", 0.909, 0.698, 0.6265], ["O", 0.8124, 0.887, 0.8862], ["O", 0.6975, 0.3245, 0.6788], ["O", 0.8934, 0.3685, 0.9821], ["Al", 0.5067, 0.7453, 0.6239], ["O", 0.8491, 0.1059, 0.834], ["Hf", 0.2145, 0.2494, 0.7934], ["O", 0.4788, 0.2972, 0.6557], ["Al", 0.5166, 0.2545, 0.6028], ["Al", 0.9964, 0.7105, 0.8175], ["Al", 0.5621, 0.9088, 0.7793], ["O", 0.7644, 0.2664, 0.9077], ["O", 0.0061, 0.2358, 0.6444], ["O", 0.6197, 0.3673, 0.586], ["Al", 0.2693, 0.3633, 0.6095], ["N", 0.0965, 0.2539, 0.9442], ["N", 0.4959, 0.2394, 0.94], ["Hf", 0.7454, 0.295, 0.8368], ["Hf", 0.2665, 0.0782, 0.5884], ["Al", 0.8373, 0.8203, 0.936], ["O", 0.5863, 0.6207, 0.6447], ["Hf", 0.7072, 0.4284, 0.5285], ["Al", 0.5834, 0.9142, 0.6862], ["N", 0.763, 0.4935, 0.8645], ["O", 0.6928, 0.7468, 0.9312], ["Hf", 0.4176, 0.2857, 0.8818], ["N", 0.2965, 0.1382, 0.8727], ["Hf", 0.8806, 0.4115, 0.9097], ["Al", 0.9799, 0.1035, 0.6136], ["O", 0.2802, 0.9779, 0.5369], ["O", 0.8413, 0.7179, 0.8155], ["Al", 0.375, 0.0148, 0.8428]]}, "definitions": "The barrier for holes is the channel's valence edge less the insulator's, and that for electrons is the insulator's conduction edge less the channel's. By our own rule, the glass's valence edge passes over one filled level for every 20 anions, which in oxides usually puts it 0.2 to 0.7 eV under the highest, and with nitrogen can put it further. Its conduction edge passes over up to as many empty levels that are spread over fewer than ten atoms.", "run_times": ["r²SCAN and HSE06 on the channel's crystal in our DFT code (8 atoms): 227 s on 16 vCPUs (AMD EPYC).", "melt, quench and vibrations of the glass with PET-MAD, 6 runs (115 atoms): 997 to 3,422 s each on 4 vCPUs (AMD EPYC, Intel Xeon).", "r²SCAN relaxation of the glass in our DFT code, 6 runs (115 atoms): 173 to 514 s each on 16 vCPUs (AMD EPYC, Intel Xeon).", "levels of the glass in our DFT code, once with HSE06 and twice with dielectric-dependent PBE0, 6 runs (115 atoms): 279 to 672 s each on 16 vCPUs (AMD EPYC, Intel Xeon).", "melt and quench of the insulator on the channel with PET-MAD, 10 runs (242 atoms): 697 to 1,154 s each on 16 vCPUs (AMD EPYC, Intel Xeon).", "r²SCAN relaxation of the stack in our DFT code, 10 runs (242 atoms): 230 to 758 s each on 16 vCPUs (AMD EPYC, Intel Xeon)."]}